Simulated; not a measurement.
{"formula": "RbAgReBr6", "space_group": "P-31c", "property": "Bader charges", "method": {"name": "r²SCAN+rVV10, with Bader's analysis of the density", "program": "our DFT code", "known_error": "In our tests on over 100 crystals, our DFT code's and VASP's mean charges of an element differed by 0.01 e in the median, and by about 0.3 e at most, in perchlorates, where our DFT code's match a calculation with all the electrons."}, "notes": ["A Bader charge is not an oxidation state: in a salt it's usually smaller, and in an alloy it also counts how the atoms share the space.", "Our own script averages the atoms' charges, and gives any maximum of the density on a bond between two like atoms of a non-metal or metalloid to those atoms.", "The values leave out spin–orbit coupling.", "The remaining notes are on the crystal's structure and ground state.", "Without a U, the gap in r²SCAN+rVV10 of a compound with moments on an open d shell can be several times too narrow.", "With spin–orbit coupling a gap in r²SCAN+rVV10 is usually too narrow, so it needn't be nearer the real one than the gap without.", "The magnetic orders were compared without spin–orbit coupling, which is strong on Re, and can change which is lowest.", "r²SCAN+rVV10 can choose the wrong magnetic order, or give one to a crystal that really has none."], "caution": "The crystal's structure or ground state is in some doubt; see the notes after the results.", "structure": {"cell": {"a": 7.08, "c": 14.186}, "sites": [["Rb", "2b", 0, 0, 0], ["Ag", "2c", "1/3", "2/3", 0.25], ["Re", "2d", "2/3", "1/3", 0.25], ["Br", "12i", 0.0354, 0.3873, 0.6465]], "relaxed_in": "r²SCAN+rVV10", "starting_structure": "a calculated one from the Alexandria database"}, "values": {"mean_charges_e": {"Rb": 0.86, "Ag": 0.54, "Re": 1.51, "Br": -0.48}, "mean_basin_volumes_Å3": {"Rb": 29.4, "Ag": 20.5, "Re": 15.0, "Br": 38.1}}, "ground_state": {"method": "r²SCAN+rVV10", "program": "our DFT code", "energy_above_hull_meV_per_atom": 76, "magnetic_order": "antiferromagnetic"}, "notes_on_the_results": {"notes": ["The basins leave out 5% of the cell, where the density is under 0.001 electrons per bohr³.", "The remaining notes are on the crystal's structure and ground state.", "The ground state's band edges weren't searched for again with spin–orbit coupling, so its gap with that may be too wide."]}, "run_times": {"this_property": ["Our DFT code, r²SCAN+rVV10 single point with Bader charges (36 atoms, 54 k-points, spin-polarised): 2.4 min on 16 vCPUs (Intel Xeon)."]}}